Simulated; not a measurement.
{"material": "amorphous SiO₂/largely crystalline HfO₂ with an oxide layer of 75% Be and 25% Ge", "family": "dipole layers between amorphous silica and largely crystalline hafnia", "design": {"dopant": "Be", "codopant": "Ge", "share": 25}, "added_cations_1e14_per_cm2": {"Be": 5.44, "Ge": 1.81}, "method": "Learned potentials made this structure. NEP89 quenched the two films, and PET-MAD relaxed them, and then, with every mass set to 25 u, melted the middle of the stack at 5000 K, held it at 3200 K for 4.5 ps, cooled it to 1400 K in 9 ps and then to 100 K, and relaxed it. r²SCAN at 500 eV (PAW, Γ point, dipole correction) then relaxed it for up to 12 steps, towards 0.12 eV/Å. Atoms tagged 0 stayed where the potentials put them, and those tagged 2 moved as one body. The undoped stacks' and crystalline oxides' values were calculated beforehand in the DFT code, with the same PAW files. A threshold shift is the vacuum step of a blank, which is the same stack with a layer of HfO₂, less this stack's.", "check_against_measurements": "This method missed its check: for six elements, differences between mean shifts were 0.32 V off, where 0.25 was allowed and predicting no change gives 0.44. That supports a large change's direction, and not its size. The other quantities are unchecked. No measured shift was compared for Be. No measured shift was compared for Ge.", "limits": "There is no silicon channel, gate metal or fixed charge, and the layer was put at the interface by hand. The potentials have no explicit long-range electrostatics. PET-MAD's energies favour large dipoles more than r²SCAN's do, so it probably exaggerates differences between layers. The slab's free faces can set its gap. The melt's height is fixed by an assumed volume for each oxide, which the added thickness mostly repeats.", "note": "This is one small glass. Its step scatters from glass to glass by 0.6 to 1.2 V, depending on the layer, so only the mean of many is a prediction. A state's shares are as the DFT code divides it among the atoms, and another division would give other shares.", "zero_of_the_shifts": "The blank only adds HfO₂ to HfO₂, which should shift nothing, yet its vacuum step lies 0.26 ± 0.05 V from that of the stack with no layer, for an unknown cause. So the zero of these shifts is unsure by about that much, and those from the blank were mostly more negative than the measured ones.", "threshold_shift_of_all_cells_V": {"mean": 0.095, "standard_error": 0.079, "cells": 124, "mean_from_the_stack_with_no_layer": 0.355}, "r2SCAN": {"vacuum_step_hafnia_less_silica_eV": -3.059, "slab_gap_eV": 2.872, "highest_filled_state_shares": {"O": 0.95, "Si": 0.03, "Hf": 0.0, "Be": 0.02, "Ge": 0.0}, "lowest_empty_state_shares": {"O": 0.44, "Si": 0.0, "Hf": 0.56, "Be": 0.0, "Ge": 0.0}, "threshold_shift_V": 1.415, "largest_force_left_eV_per_angstrom": 0.065, "dopants": {"Be": {"effective_coordination_number": 3.02, "oxygen_bond_angstrom": 1.548, "share_of_its_oxygens_on_Si": 0.81, "share_of_its_oxygens_on_Hf": 0.19}, "Ge": {"effective_coordination_number": 3.8, "oxygen_bond_angstrom": 1.737, "share_of_its_oxygens_on_Si": 0.25, "share_of_its_oxygens_on_Hf": 0.62}}, "Si_O_Si_bridges": 40, "oxygens_on_one_Si": 16, "O_O_bonds": 0}, "structure_from_the_learned_potentials": {"cell_angstrom": [10.5, 10.5, 28.0], "elements": "O Si Si O O Si Si O O Si O O Si O O O O O Si O O O O O O O O O Si O O Si O O O Si Si O O O Si O O O Si O O Si O O Si Si Si O Si O O O O Si O O Si Si Si O Si Si O O O O O O Hf O Hf Hf O O O O Hf Hf O Hf O O O O O O Hf Hf O O Hf Hf O O Hf O O Hf Hf O O O O Hf Hf O O Hf O O Hf O O O O O Hf O O Hf O Hf O Hf O O O O Hf O O O Hf O O O O Hf O O O O O Be Ge O Be Be O Be O Ge Be Be O O", "tags": "011101000001011010001111010101010000000011110111101000111001010111011001112211222121221112221211221122122221111211211122121212111222221211221121111111111111111111", "positions_angstrom": [[0.079, 10.281, 7.791], [5.697, 3.365, 14.425], [8.344, 3.893, 11.535], [0.806, 3.988, 9.961], [1.404, 2.57, 7.587], [6.802, 2.853, 9.31], [5.028, 10.358, 7.155], [2.867, 2.865, 5.477], [10.083, 4.404, 7.811], [9.795, 4.608, 6.199], [2.537, 8.238, 8.559], [6.933, 1.295, 9.822], [1.362, 2.436, 5.966], [10.059, 0.004, 12.156], [4.75, 0.893, 11.111], [9.0, 10.304, 5.632], [8.685, 2.338, 12.004], [5.268, 10.115, 8.734], [1.043, 3.939, 8.387], [8.203, 4.44, 5.848], [9.092, 9.025, 9.422], [9.741, 4.692, 11.868], [0.787, 2.282, 12.042], [0.909, 8.724, 10.453], [4.459, 1.349, 6.852], [6.687, 7.096, 12.798], [0.972, 0.906, 5.575], [3.403, 7.787, 11.033], [0.024, 10.211, 6.153], [2.095, 5.064, 16.47], [4.045, 9.175, 6.622], [4.757, 2.484, 11.514], [6.815, 3.069, 7.631], [0.403, 8.743, 5.632], [2.076, 5.134, 7.992], [9.358, 0.05, 8.843], [3.682, 5.298, 8.214], [0.218, 3.483, 5.439], [10.279, 6.094, 5.749], [7.656, 1.917, 5.512], [3.368, 6.206, 11.158], [1.803, 5.775, 11.496], [7.131, 4.601, 12.218], [3.237, 3.021, 11.727], [0.621, 7.326, 6.372], [3.888, 5.453, 9.807], [5.446, 2.616, 12.997], [5.848, 0.118, 10.172], [6.454, 9.347, 10.892], [2.228, 7.192, 6.162], [7.44, 7.86, 14.042], [4.264, 2.882, 6.323], [7.805, 0.562, 6.377], [8.265, 0.832, 7.922], [9.984, 1.533, 11.508], [5.463, 3.245, 10.222], [8.036, 3.722, 9.916], [6.435, 10.212, 6.373], [4.238, 3.925, 7.58], [0.392, 5.27, 10.902], [4.31, 6.599, 7.46], [10.088, 6.535, 10.223], [3.308, 7.849, 7.17], [2.132, 2.646, 12.888], [10.312, 7.912, 9.427], [9.908, 1.112, 9.939], [7.058, 3.302, 6.06], [0.866, 9.411, 11.986], [4.364, 5.778, 12.375], [5.545, 3.432, 5.443], [0.199, 7.421, 7.957], [3.836, 9.797, 14.24], [7.378, 8.951, 17.312], [7.637, 5.191, 17.017], [4.193, 3.542, 21.036], [0.311, 3.545, 22.51], [5.728, 8.632, 18.422], [3.256, 6.871, 17.102], [5.608, 5.297, 20.553], [3.079, 5.292, 20.748], [2.753, 0.041, 22.558], [0.279, 8.545, 13.216], [6.856, 1.791, 22.136], [0.535, 5.174, 18.291], [8.33, 5.293, 20.748], [6.857, 8.791, 22.136], [9.828, 1.652, 16.78], [8.906, 0.37, 18.885], [7.203, 3.122, 14.972], [8.002, 7.041, 22.56], [5.562, 3.545, 22.508], [5.606, 1.795, 20.55], [3.556, 3.615, 17.092], [1.608, 8.79, 22.137], [5.531, 4.992, 14.244], [7.278, 1.296, 16.907], [1.607, 5.291, 22.138], [4.194, 7.043, 21.037], [1.754, 3.176, 18.06], [7.085, 3.285, 18.481], [1.607, 1.792, 22.136], [0.312, 0.045, 22.509], [9.846, 8.727, 17.114], [9.445, 3.542, 21.036], [9.444, 7.044, 21.036], [0.311, 7.047, 22.512], [0.357, 1.796, 20.552], [9.513, 9.891, 14.913], [5.385, 0.079, 18.824], [8.416, 7.065, 17.326], [6.065, 5.059, 18.477], [3.08, 8.791, 20.748], [9.717, 6.98, 18.98], [8.326, 3.278, 16.532], [8.003, 0.041, 22.558], [4.352, 7.131, 18.894], [8.742, 10.426, 16.663], [9.776, 3.594, 18.838], [2.752, 7.039, 22.56], [3.079, 1.794, 20.747], [6.919, 6.914, 18.726], [8.329, 8.793, 20.748], [0.144, 7.918, 15.216], [2.753, 3.541, 22.561], [0.771, 6.31, 14.301], [9.443, 0.043, 21.035], [1.28, 10.449, 18.47], [6.972, 1.348, 18.879], [4.618, 2.92, 15.599], [4.192, 0.043, 21.035], [5.561, 0.046, 22.509], [0.358, 5.297, 20.553], [8.33, 1.793, 20.746], [5.561, 7.046, 22.511], [0.811, 8.518, 18.427], [0.358, 8.796, 20.552], [10.024, 3.902, 15.612], [1.742, 8.188, 16.499], [6.858, 5.291, 22.137], [5.608, 8.795, 20.553], [4.446, 8.561, 16.816], [4.652, 5.321, 17.027], [8.003, 3.541, 22.56], [0.417, 1.744, 18.432], [8.538, 7.291, 15.096], [2.251, 10.1, 12.095], [4.444, 3.602, 18.869], [8.075, 8.957, 12.995], [1.922, 3.939, 13.879], [4.281, 5.842, 13.916], [0.886, 4.769, 15.013], [10.255, 6.205, 16.765], [2.964, 0.119, 13.351], [2.552, 8.442, 10.011], [6.286, 8.54, 14.925], [6.095, 5.564, 12.728], [2.602, 1.485, 13.843], [4.554, 8.542, 15.018], [7.021, 8.466, 11.895], [9.409, 9.662, 13.385], [1.85, 6.73, 18.63], [3.797, 6.935, 14.919]]}, "structure_after_r2SCAN": {"cell_angstrom": [10.5, 10.5, 28.0], "elements": "O Si Si O O Si Si O O Si O O Si O O O O O Si O O O O O O O O O Si O O Si O O O Si Si O O O Si O O O Si O O Si O O Si Si Si O Si O O O O Si O O Si Si Si O Si Si O O O O O O Hf O Hf Hf O O O O Hf Hf O Hf O O O O O O Hf Hf O O Hf Hf O O Hf O O Hf Hf O O O O Hf Hf O O Hf O O Hf O O O O O Hf O O Hf O Hf O Hf O O O O Hf O O O Hf O O O O Hf O O O O O Be Ge O Be Be O Be O Ge Be Be O O", "tags": "011101000001011010001111010101010000000011110111101000111001010111011001112211222121221112221211221122122221111211211122121212111222221211221121111111111111111111", "positions_angstrom": [[0.079, 10.281, 7.791], [5.742, 3.183, 14.354], [8.367, 3.788, 11.527], [0.802, 3.95, 9.963], [1.404, 2.57, 7.587], [6.817, 2.788, 9.293], [5.028, 10.358, 7.155], [2.867, 2.865, 5.477], [10.083, 4.404, 7.811], [9.795, 4.608, 6.199], [2.537, 8.238, 8.559], [6.959, 1.234, 9.853], [1.362, 2.436, 5.966], [10.089, -0.107, 12.156], [4.734, 0.791, 11.078], [9.0, 10.304, 5.632], [8.72, 2.25, 12.036], [5.268, 10.115, 8.734], [1.043, 3.939, 8.387], [8.203, 4.44, 5.848], [9.101, 9.021, 9.433], [9.738, 4.631, 11.866], [0.814, 2.172, 12.054], [0.934, 8.675, 10.43], [4.459, 1.349, 6.852], [6.68, 6.921, 12.671], [0.972, 0.906, 5.575], [3.415, 7.71, 11.034], [0.024, 10.211, 6.153], [2.084, 4.831, 16.396], [4.045, 9.175, 6.622], [4.769, 2.376, 11.458], [6.815, 3.069, 7.631], [0.403, 8.743, 5.632], [2.076, 5.134, 7.992], [9.358, 0.05, 8.843], [3.682, 5.298, 8.214], [0.218, 3.483, 5.439], [10.279, 6.094, 5.749], [7.656, 1.917, 5.512], [3.363, 6.13, 11.147], [1.8, 5.718, 11.496], [7.126, 4.435, 12.218], [3.255, 2.906, 11.696], [0.621, 7.326, 6.372], [3.901, 5.399, 9.802], [5.47, 2.447, 12.938], [5.866, 0.05, 10.165], [6.456, 9.26, 10.863], [2.228, 7.192, 6.162], [7.443, 7.634, 13.93], [4.264, 2.882, 6.323], [7.805, 0.562, 6.377], [8.265, 0.832, 7.922], [10.005, 1.436, 11.528], [5.462, 3.161, 10.184], [8.063, 3.628, 9.915], [6.435, 10.212, 6.373], [4.238, 3.925, 7.58], [0.382, 5.232, 10.897], [4.31, 6.599, 7.46], [10.087, 6.511, 10.232], [3.308, 7.849, 7.17], [2.18, 2.509, 12.861], [10.305, 7.889, 9.422], [9.925, 1.079, 9.955], [7.058, 3.302, 6.06], [0.9, 9.308, 11.966], [4.365, 5.633, 12.334], [5.545, 3.432, 5.443], [0.199, 7.421, 7.957], [3.958, 9.705, 14.236], [7.36, 8.676, 17.221], [7.642, 4.908, 16.927], [4.179, 3.236, 20.916], [0.298, 3.239, 22.39], [5.716, 8.347, 18.309], [3.245, 6.613, 17.003], [5.595, 4.991, 20.433], [3.065, 4.986, 20.628], [2.739, -0.265, 22.438], [0.292, 8.372, 13.135], [6.843, 1.485, 22.016], [0.526, 4.891, 18.15], [8.316, 4.986, 20.628], [6.844, 8.485, 22.016], [9.831, 1.349, 16.672], [8.878, 0.077, 18.773], [7.258, 2.936, 14.878], [7.988, 6.734, 22.44], [5.548, 3.239, 22.388], [5.592, 1.489, 20.43], [3.556, 3.341, 16.959], [1.594, 8.484, 22.018], [5.514, 4.803, 14.208], [7.268, 1.042, 16.793], [1.594, 4.985, 22.018], [4.181, 6.736, 20.917], [1.761, 2.882, 17.933], [7.094, 3.01, 18.414], [1.594, 1.485, 22.016], [0.298, -0.261, 22.389], [9.814, 8.458, 17.005], [9.431, 3.236, 20.916], [9.43, 6.738, 20.916], [0.297, 6.74, 22.392], [0.343, 1.49, 20.432], [9.501, 9.659, 14.825], [5.379, -0.214, 18.717], [8.393, 6.79, 17.204], [6.058, 4.775, 18.356], [3.066, 8.485, 20.628], [9.688, 6.685, 18.865], [8.351, 3.005, 16.456], [7.989, -0.265, 22.439], [4.338, 6.845, 18.789], [8.713, 10.149, 16.557], [9.774, 3.295, 18.717], [2.739, 6.733, 22.44], [3.065, 1.488, 20.627], [6.897, 6.625, 18.61], [8.316, 8.487, 20.628], [0.134, 7.699, 15.104], [2.74, 3.235, 22.442], [0.7, 6.08, 14.192], [9.43, -0.263, 20.915], [1.251, 10.148, 18.383], [6.955, 1.069, 18.756], [4.708, 2.665, 15.54], [4.179, -0.263, 20.915], [5.547, -0.26, 22.389], [0.345, 4.99, 20.434], [8.316, 1.487, 20.626], [5.547, 6.739, 22.391], [0.776, 8.216, 18.304], [0.344, 8.489, 20.432], [10.095, 3.632, 15.615], [1.723, 7.931, 16.406], [6.844, 4.985, 22.018], [5.594, 8.489, 20.433], [4.432, 8.305, 16.726], [4.629, 5.056, 16.923], [7.99, 3.235, 22.44], [0.431, 1.46, 18.303], [8.534, 7.046, 14.983], [2.291, 9.964, 12.131], [4.443, 3.3, 18.741], [8.088, 8.757, 12.915], [2.008, 3.805, 13.859], [4.263, 5.639, 13.861], [0.881, 4.564, 14.947], [10.259, 5.968, 16.655], [3.04, -0.006, 13.346], [2.578, 8.385, 10.008], [6.288, 8.249, 14.858], [6.064, 5.407, 12.641], [2.642, 1.354, 13.832], [4.558, 8.338, 14.929], [7.015, 8.323, 11.812], [9.418, 9.46, 13.299], [1.831, 6.446, 18.534], [3.758, 6.749, 14.823]]}, "run_times": ["melt and quench of 2 cells with the learned potential PET-MAD, 64 runs (162 atoms): 2,275 to 5,627 s each on 4 vCPUs (AMD EPYC, Intel Xeon).", "r²SCAN relaxation, 128 runs (162 atoms): 109 to 960 s each on 16 vCPUs (AMD EPYC, Intel Xeon).", "HSE06 single point, 4 runs (162 atoms): 334 to 816 s each on 16 vCPUs (AMD EPYC, Intel Xeon)."]}